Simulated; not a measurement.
{"formula": "Cu2SiSe3", "space_group": "Cmc2_1", "property": "phonon spectrum", "method": {"name": "harmonic phonons by finite displacements in r²SCAN", "program": "The DFT code for the forces and phonopy 4.13 for the interpolation, with our own scripts for the force constants and sums", "known_error": "In our tests of r²SCAN on insulators without moments, the highest optical frequency at Γ, without any longitudinal shift, was typically 1.3% from the measured one (91 crystals) and the entropy at 298 K 1.2% (62), with nine in ten within about 6 and 4%, but one soft polar mode was 30% too low."}, "notes": ["The force constants are from frozen waves at 6 distinct wavevectors, on a superlattice that is at least 12 Å across.", "The LO–TO splitting is from Born charges and ε∞ found by perturbation theory with r²SCAN.", "The optical frequencies at Γ are without the shift of the longitudinal modes.", "The sums over the modes are given whether or not the crystal survives to each temperature, and leave out anharmonicity and thermal expansion.", "An instability between the calculated wavevectors could be missed, as could a weak one to a uniform strain.", "The Debye temperature is that of a Debye spectrum with the same mean frequency, and can lie far from the usual one, which rests on the sound waves.", "The dispersion's lines are in the reciprocal axes of the conventional cell, and run from Γ up to the wave that doubles the primitive cell. A point with * is interpolated, which is least sure for the lowest branches, and can make a real mode imaginary. At ζ = 0 the longitudinal modes have their shift for that direction.", "Wavevectors q are in the reciprocal axes of the conventional cell.", "The remaining notes are on the crystal's structure and ground state.", "r²SCAN puts Cu's and Ag's filled d levels too high, so such a compound's gap is typically 0.6 to 1.1 eV too narrow, and can close."], "values": {"has_imaginary_modes": false, "highest_frequency_cm-1": 449, "optical_frequencies_at_gamma_cm-1": [51, 54, 69, 71, 83, 87, 94, 96, 101, 122, 138, 144, 144, 153, 162, 166, 172, 185, 191, 191, 191, 200, 202, 204, 204, 205, 212, 302, 344, 380, 387, 426, 430], "highest_longitudinal_frequency_at_gamma_cm-1": 444, "frequencies_at_zone_boundary_cm-1": {"q = (0, 0, 1/2)": [45, 45, 45, 45, 56, 56, 78, 78, 94, 94, 97, 97, 127, 127, 148, 148, 154, 154, 170, 170, 187, 187, 195, 195, 199, 199, 201, 201, 212, 212, 330, 330, 399, 399, 431, 431], "q = (1/2, 1/2, 0)": [49, 53, 55, 56, 61, 66, 73, 76, 83, 90, 104, 112, 114, 122, 145, 148, 152, 169, 171, 172, 182, 182, 190, 193, 195, 201, 203, 204, 207, 211, 303, 333, 393, 396, 430, 448], "q = (1, 0, 0)": [50, 55, 57, 60, 64, 65, 66, 75, 76, 103, 104, 111, 116, 121, 142, 143, 159, 164, 170, 172, 185, 187, 189, 194, 194, 196, 203, 206, 209, 210, 302, 331, 394, 394, 431, 448], "q = (1/2, 1/2, 1/2)": [56, 56, 59, 59, 66, 66, 78, 78, 84, 84, 100, 100, 137, 137, 142, 142, 153, 153, 174, 174, 185, 185, 191, 191, 198, 198, 199, 199, 211, 211, 321, 321, 401, 401, 440, 440], "q = (1, 0, 1/2)": [58, 58, 61, 61, 67, 67, 77, 77, 82, 82, 101, 101, 139, 139, 139, 139, 154, 154, 172, 172, 190, 190, 190, 190, 196, 196, 200, 200, 210, 210, 321, 321, 401, 401, 441, 441]}, "dispersion_cm-1": {"(ζ, 0, 0)": {"ζ = 0": [0, 0, 0, 51, 54, 69, 71, 83, 87, 94, 96, 101, 122, 140, 144, 144, 153, 162, 167, 172, 185, 191, 191, 193, 200, 202, 204, 204, 205, 212, 302, 344, 380, 387, 430, 444], "ζ = 1/2*": [30, 37, 61, 62, 62, 68, 69, 70, 80, 90, 95, 103, 121, 134, 142, 147, 156, 161, 169, 171, 185, 189, 190, 193, 197, 200, 201, 205, 208, 212, 302, 338, 387, 391, 430, 446], "ζ = 1": [50, 55, 57, 60, 64, 65, 66, 75, 76, 103, 104, 111, 116, 121, 142, 143, 159, 164, 170, 172, 185, 187, 189, 194, 194, 196, 203, 206, 209, 210, 302, 331, 394, 394, 431, 448]}, "(0, ζ, 0)": {"ζ = 0": [0, 0, 0, 51, 54, 69, 71, 83, 87, 94, 96, 102, 122, 138, 144, 145, 153, 162, 166, 172, 185, 191, 191, 192, 202, 202, 204, 204, 205, 213, 302, 345, 387, 398, 426, 430], "ζ = 1/2*": [46, 48, 50, 63, 66, 66, 69, 77, 78, 95, 99, 110, 119, 131, 139, 148, 152, 169, 171, 172, 181, 185, 190, 190, 198, 201, 203, 204, 207, 211, 303, 333, 393, 398, 428, 448], "ζ = 1": [50, 55, 57, 60, 64, 65, 66, 75, 76, 103, 104, 111, 116, 121, 142, 143, 159, 164, 170, 172, 185, 187, 189, 194, 194, 196, 203, 206, 209, 210, 302, 331, 394, 394, 431, 448]}, "(0, 0, ζ)": {"ζ = 0": [0, 0, 0, 51, 54, 69, 71, 83, 87, 94, 96, 101, 122, 138, 144, 144, 153, 162, 166, 172, 185, 191, 191, 193, 200, 202, 204, 204, 208, 212, 323, 344, 380, 390, 426, 430], "ζ = 1/4*": [26, 27, 50, 53, 62, 63, 64, 82, 87, 93, 96, 97, 114, 143, 145, 147, 154, 163, 165, 168, 186, 190, 194, 195, 201, 201, 202, 202, 210, 211, 325, 339, 389, 395, 428, 431], "ζ = 1/2": [45, 45, 45, 45, 56, 56, 78, 78, 94, 94, 97, 97, 127, 127, 148, 148, 154, 154, 170, 170, 187, 187, 195, 195, 199, 199, 201, 201, 212, 212, 330, 330, 399, 399, 431, 431]}}, "density_of_states": {"bin_width_cm-1": 25, "percent_of_modes": [0, 3, 16, 12, 5, 9, 11, 17, 11, 0, 0, 0, 3, 3, 0, 5, 1, 6]}, "mean_frequency_cm-1": 176, "mean_frequency_by_element_cm-1": {"Cu": 119, "Si": 336, "Se": 161}, "debye_temperature_of_the_mean_frequency_K": 338, "widest_gap_cm-1": 89, "branch_groups": [{"branches": 30, "range_cm-1": [0, 213], "kinetic_energy_percent": {"Se": 56, "Cu": 40}}, {"branches": 2, "range_cm-1": [302, 345], "kinetic_energy_percent": {"Si": 79, "Se": 21}}, {"branches": 2, "range_cm-1": [380, 401], "kinetic_energy_percent": {"Si": 84, "Se": 16}}, {"branches": 2, "range_cm-1": [425, 449], "kinetic_energy_percent": {"Si": 82, "Se": 18}}], "zero_point_energy_meV_per_atom": 32.8, "vibrational_free_energy_meV_per_atom": {"50 K": 32, "100 K": 28, "200 K": 7, "298 K": -24, "600 K": -161, "1000 K": -402}, "vibrational_entropy_J_per_K_mol_atoms": {"50 K": 4.5, "100 K": 12.8, "200 K": 25.7, "298 K": 34.6, "600 K": 51.3, "1000 K": 63.9}, "isochoric_heat_capacity_J_per_K_mol_atoms": {"50 K": 8.1, "100 K": 15.6, "200 K": 21.3, "298 K": 23.1, "600 K": 24.4, "1000 K": 24.8}, "isochoric_specific_heat_at_298_K_J_per_g_K": 0.353, "mean_on_site_force_constant_N_per_m": {"Cu": 65, "Si": 209, "Se": 150}, "rms_displacement_along_one_axis_at_298_K_Å": {"Cu": 0.128, "Si": 0.09, "Se": 0.096}, "rms_displacement_along_one_axis_at_0_K_Å": {"Cu": 0.053, "Si": 0.049, "Se": 0.042}, "rms_displacement_by_axis_at_298_K_Å": {"Cu": {"a": 0.131, "b": 0.13, "c": 0.123}, "Si": {"a": 0.09, "b": 0.09, "c": 0.09}, "Se": {"a": 0.096, "b": 0.096, "c": 0.095}}}, "structure": {"cell": {"a": 11.557, "b": 6.717, "c": 6.399}, "sites": [["Cu", "8b", 0.1627, 0.1639, 0], ["Si", "4a", 0, 0.3303, 0.4717], ["Se", "4a", 0, 0.3391, 0.8485], ["Se", "8b", 0.1639, 0.1739, 0.3731]], "relaxed_in": "r²SCAN", "starting_structure": "a calculated one from the Open Quantum Materials Database"}, "ground_state": {"method": "r²SCAN", "program": "dft", "energy_above_hull_meV_per_atom": 24, "magnetic_order": "none"}, "notes_on_the_results": {"notes": ["The zone's boundary is listed only where a wave doubles the cell. The softest mode there has 51% of its kinetic energy on Se and 45% on Cu, and moves the atoms mostly along a. Cu moves furthest."]}, "run_times": {"this_property": ["r²SCAN single point (12 atoms, 256 k-points): 60 s on 4 vCPUs (AMD EPYC).", "r²SCAN single point, 89 runs: from 23 s (12 atoms, 256 k-points) to 1.7 min (24 atoms, 128 k-points) on 16 vCPUs (AMD EPYC), summing to 86 min.", "r²SCAN DFPT permittivity and Born charges with their ground state (12 atoms, 96 k-points, 336-point k-mesh for the density and further k-points of its own for the field's response): 3.5 min on 16 vCPUs (AMD EPYC).", "phonopy, phonon spectrum and thermal properties from given force constants (12 atoms): 3 s on 4 vCPUs (AMD EPYC).", "phonopy, phonon density of states from given force constants (12 atoms): 2 s on 4 vCPUs (AMD EPYC).", "phonopy, phonon dispersion from given force constants (12 atoms): 1 s on 4 vCPUs (AMD EPYC).", "Together these used 24 vCPU-hours."]}}